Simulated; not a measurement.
{"formula": "Cs2Pb2TeS2", "space_group": "C2/m", "property": "refractive index and optical absorption", "method": {"name": "r²SCAN with spin–orbit coupling, by independent particles, with the shift that would give HSE06's gap without the coupling, and without excitons, local fields or phonons", "program": "dft", "known_error": "In our tests it missed 15 measured gaps of compounds of Tl, Pb or Bi by 0.4 eV on average, mostly too low, and eight refractive indices were 4% too high."}, "notes": ["Each transition is smeared by 0.1 eV, which limits how well an onset is placed.", "The remaining notes are on the crystal's structure and ground state.", "Without spin–orbit coupling, the gap in r²SCAN+rVV10 of a compound of Pb, Bi or Po can be far wider than the real one, as it is in PbTe and Bi₂Te₃.", "With spin–orbit coupling a gap in r²SCAN+rVV10 is usually too narrow, so it needn't be nearer the real one than the gap without."], "structure": {"cell": {"a": 15.12, "b": 4.694, "c": 9.334, "beta": 119.41}, "sites": [["Cs", "4i", 0.4545, 0, 0.2667], ["Pb", "4i", 0.2149, 0, 0.3114], ["Te", "2a", 0, 0, 0], ["S", "4i", 0.1529, 0, 0.5312]], "relaxed_in": "r²SCAN+rVV10", "starting_structure": "a calculated one from the Alexandria database"}, "values": {"refractive_index_at_long_wavelengths": 2.55, "electronic_permittivity": 6.68, "refractive_index_at_589_nm": 2.39, "refractive_index_at_589_nm_by_polarisation": {"at 52° from c": 2.43, "along b": 2.31, "at 23° from a": 2.42}, "birefringence_at_long_wavelengths": 0.857, "birefringence_at_589_nm": 0.12, "abbe_number": null, "onset_of_direct_absorption_at_1_per_μm_eV": 1.41, "onset_above_band_gap_eV": 0.23, "onset_of_direct_absorption_at_10_per_μm_eV": 1.75, "direct_absorption_at_589_nm_per_μm": 23, "efficiency_of_an_ideal_solar_cell_0.5_μm_thick_by_direct_absorption_percent": 25.8}, "ground_state": {"method": "r²SCAN+rVV10", "program": "dft", "energy_above_hull_meV_per_atom": 96, "magnetic_order": "none"}, "notes_on_the_results": {"notes": ["Every transition is moved up by 0.33 eV, which without the coupling would make the least direct gap 1.77 eV, as in HSE06. The coupling narrows r²SCAN's least direct gap by 0.39 eV, to 1.05 eV, which the shift makes 1.38 eV. It narrows r²SCAN's band gap by 0.36 eV, and the same change turns the 1.54 eV in HSE06 into 1.18 eV.", "Some polarisation reaches 1 per μm at 1.38 eV, and at 1.77 eV all of them do, a spread of 0.38 eV. The first polarisation lies at 54° from c and the last at 26° from a, 89° apart.", "Up to 8 eV, the mean ε₂, smoothed by 0.1 eV, has peaks of 6.9 at 1.9 eV, 4.8 at 3.3 eV, 6.7 at 4.1 eV and 6.9 at 5.3 eV.", "Light of 589 nm lies above the direct gap, so the index there is the real part of a complex one, which we haven't tested and which can change fast with the wavelength. The mean index doesn't rise from 656 nm to 486, where it is 3.08 and 2.63, so it has no Abbe number.", "The mean indices, the absorption, its onsets and the efficiency are from n and k averaged over the three principal polarisations, whose permittivities are the eigenvalues of the complex tensor. The electronic permittivity is the mean of those eigenvalues in the static limit, and so needn't be the mean index squared. At 589 nm the three polarisations have indices of 2.31, 2.42 and 2.44, and coefficients 4πk/λ of 6.8, 2.7 and 59 per μm. The onsets that are given for single polarisations are for linear ones, which needn't be these. Where the polarisations differ much, a real film or powder can be far from their mean, depending on its grains' size and orientation. Strong transitions at lower photon energies push at least one polarisation's ε₁ near or below zero there. Local fields and those transitions' lifetimes would move and weaken that resonance, so the values at this wavelength are only rough.", "Sunlight (AM1.5G) offers 41.1 mA/cm² above the band gap of 1.18 eV, of which a film 500 nm thick on a mirror, with no reflection at its front, absorbs 32.0 by direct transitions. With only the radiative loss of a perfect absorber with that gap, a film's efficiency would be 25.8%.", "Without the coupling, by the same functional and shift, absorption would reach 1 per μm at 1.93 eV, which is 0.39 eV above its band gap of 1.54 eV; the spread between polarisations would be 0.34 eV; at 589 nm the absorption would be 6.6 per μm and the index 3.07; a film's efficiency would be 18.9%."]}, "run_times": {"this_property": ["r²SCAN single point, 2 runs (7 atoms): 6 s (36 k-points) and 11 s (144 k-points) on 4 vCPUs (Intel Xeon).", "r²SCAN single point with band energies, 3 runs (7 atoms, 36 k-points): from 7 s (bands at 15 k-points) to 13 s (bands at 86 k-points) on 4 vCPUs (Intel Xeon), summing to 28 s.", "HSE06 single point with band energies (7 atoms, 54 k-points, bands at 7 k-points): 39 s on 16 vCPUs (Intel Xeon).", "r²SCAN+SOC single point with band energies (7 atoms, 36 k-points, with a search for the band edges over many further k-points): 16 s on 16 vCPUs (Intel Xeon).", "r²SCAN+SOC single point with independent-particle optics (7 atoms, 189 k-points, 1,512-point k-mesh for the optics, 172 bands): 7.6 min on 16 vCPUs (Intel Xeon).", "r²SCAN single point with independent-particle optics (7 atoms, 189 k-points, 1,512-point k-mesh for the optics, 86 bands): 65 s on 16 vCPUs (Intel Xeon).", "r²SCAN single point with independent-particle optics (7 atoms, 60 k-points, 15-point k-mesh for the optics, 86 bands, k·p interpolation between the k-points): 33 s on 4 vCPUs (Intel Xeon).", "Together these used 2.6 vCPU-hours."]}}